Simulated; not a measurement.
{"material": "amorphous SiO₂/largely crystalline HfO₂ with an oxide layer of 75% Gd and 25% Ba", "family": "dipole layers between amorphous silica and largely crystalline hafnia", "design": {"dopant": "Ba", "codopant": "Gd", "share": 75}, "added_cations_1e14_per_cm2": {"Ba": 1.81, "Gd": 5.44}, "method": "Learned potentials made this structure. NEP89 quenched the two films, and PET-MAD relaxed them, and then, with every mass set to 25 u, melted the middle of the stack at 5000 K, held it at 3200 K for 4.5 ps, cooled it to 1400 K in 9 ps and then to 100 K, and relaxed it. r²SCAN in VASP at 420 eV (PAW, Γ point, dipole correction) then relaxed it for up to 12 steps, towards 0.12 eV/Å. Atoms tagged 0 stayed where the potentials put them, and those tagged 2 moved as one body. A threshold shift is the vacuum step of a blank, which is the same stack with a layer of HfO₂, less this stack's. The learned potential is poor for open 4f shells, so it melted Y in place of Gd, and only the DFT relaxation tells the two apart. There Gd is trivalent, with its 4f electrons held in the core, so their levels are left out of the gap. Our DFT code has no PAW file of Eu, Gd or Yb with 4f in the core, so VASP calculated these cells. The undoped ones are our DFT code's.", "check_against_measurements": "This method missed its check: for six elements, differences between mean shifts were 0.32 V off, where 0.25 was allowed and predicting no change gives 0.44. That supports a large change's direction, and not its size. The other quantities are unchecked. No measured shift was compared for Ba. Measured with Gd alone, in other stacks: about −0.35 V from a cap of unknown dose, though +0.11 V without the gate's silicon overlayer (Caraveo-Frescas et al., Applied Physics Letters, 2012).", "limits": "There is no silicon channel, gate metal or fixed charge, and the layer was put at the interface by hand. The potentials have no explicit long-range electrostatics. PET-MAD's energies favour large dipoles more than r²SCAN's do, so it probably exaggerates differences between layers. The slab's free faces can set its gap. The melt's height is fixed by an assumed volume for each oxide, which the added thickness mostly repeats.", "note": "This is one small glass. Its step scatters from glass to glass by 0.6 to 1.2 V, depending on the layer, so only the mean of many is a prediction. A state's shares are of its weight inside VASP's PAW spheres, and another division would give other shares.", "zero_of_the_shifts": "The blank only adds HfO₂ to HfO₂, which should shift nothing, yet its vacuum step lies 0.26 ± 0.05 V from that of the stack with no layer, for an unknown cause. So the zero of these shifts is unsure by about that much, and those from the blank were mostly more negative than the measured ones.", "threshold_shift_of_all_cells_V": {"mean": -0.857, "standard_error": 0.074, "cells": 128, "mean_from_the_stack_with_no_layer": -0.592}, "r2SCAN": {"vacuum_step_hafnia_less_silica_eV": -1.041, "slab_gap_eV": 4.063, "highest_filled_state_shares": {"O": 0.94, "Si": 0.01, "Hf": 0.0, "Gd": 0.05, "Ba": 0.0}, "lowest_empty_state_shares": {"O": 0.15, "Si": 0.0, "Hf": 0.85, "Gd": 0.0, "Ba": 0.0}, "threshold_shift_V": 0.125, "largest_force_left_eV_per_angstrom": 0.309, "dopants": {"Ba": {"effective_coordination_number": 5.26, "oxygen_bond_angstrom": 2.727, "share_of_its_oxygens_on_Si": 0.6, "share_of_its_oxygens_on_Hf": 0.5}, "Gd": {"effective_coordination_number": 5.07, "oxygen_bond_angstrom": 2.262, "share_of_its_oxygens_on_Si": 0.64, "share_of_its_oxygens_on_Hf": 0.27}}, "Si_O_Si_bridges": 40, "oxygens_on_one_Si": 15, "O_O_bonds": 0}, "structure_from_the_learned_potentials": {"cell_angstrom": [10.5, 10.5, 30.0], "elements": "O O O O O O O O O O Si O O Si O Si O Si Si Si O O Si O Si Si O O O O O O O O O Si Si Si Si O O O O Si Si Si Si O O O O O O Si O Si Si Si O Si Si O O O Si O O O O O O O O O Hf O O Hf O O O O Hf Hf O Hf Hf O O O O O O O Hf Hf Hf O O O Hf O O O O Hf O O O O O Hf Hf O O O O Hf O O O Hf Hf O O Hf Hf O O O Hf O Hf O O Hf Hf O Hf O Hf O O O O Gd O Gd O O O Gd Gd O Gd Ba O O Ba O Gd O O", "tags": "1111110101100110011011001100011111101000000011001010110101000101010000002122121222221111211211111221122111122212122222112121221122222111112122111111111111111111111", "positions_angstrom": [[2.389, 8.668, 14.743], [5.124, 6.986, 13.254], [6.49, 9.774, 15.577], [0.602, 0.948, 10.867], [9.661, 5.989, 11.409], [1.447, 3.317, 11.812], [4.453, 9.65, 7.024], [1.621, 1.208, 13.589], [8.537, 1.467, 6.575], [9.085, 9.678, 10.921], [4.815, 5.528, 12.486], [7.376, 3.233, 5.262], [0.946, 4.693, 7.264], [1.604, 0.385, 12.232], [5.64, 0.291, 10.9], [6.876, 3.673, 9.186], [5.668, 2.308, 6.787], [4.553, 0.435, 12.126], [0.703, 2.739, 10.559], [7.638, 4.477, 6.303], [7.547, 4.715, 10.221], [6.998, 2.107, 9.62], [7.037, 1.801, 6.047], [3.736, 7.984, 9.083], [6.636, 4.09, 14.343], [10.079, 10.224, 9.849], [4.227, 7.091, 6.676], [0.634, 2.072, 6.855], [2.06, 8.692, 7.157], [4.908, 9.564, 12.972], [3.51, 4.789, 13.012], [4.57, 5.878, 10.889], [7.404, 2.688, 14.371], [9.787, 3.505, 10.334], [8.914, 10.005, 14.658], [10.15, 5.696, 7.288], [1.681, 8.124, 13.42], [1.544, 3.213, 7.593], [5.978, 0.838, 9.434], [6.539, 0.26, 5.67], [0.088, 8.867, 8.99], [5.784, 6.479, 8.653], [7.687, 3.846, 7.801], [4.573, 2.698, 7.913], [5.76, 8.29, 12.523], [4.928, 7.106, 9.892], [0.469, 8.68, 7.408], [9.09, 5.178, 6.162], [5.841, 8.052, 10.906], [5.279, 3.87, 8.828], [0.934, 9.402, 12.529], [10.352, 9.984, 6.632], [0.278, 7.292, 13.723], [7.672, 8.997, 14.83], [9.738, 0.863, 8.762], [7.982, 6.187, 16.321], [5.798, 6.813, 7.045], [9.156, 5.023, 10.213], [4.536, 1.378, 8.869], [9.944, 0.983, 7.162], [3.575, 8.362, 7.494], [2.436, 7.179, 12.396], [6.461, 5.6, 6.216], [6.179, 4.692, 12.863], [6.073, 9.755, 6.887], [3.036, 0.203, 11.514], [9.519, 5.755, 8.781], [6.605, 8.215, 6.735], [3.15, 3.108, 7.252], [6.627, 10.364, 8.303], [1.504, 2.949, 9.181], [10.481, 7.232, 6.89], [4.597, 1.328, 22.92], [1.088, 7.558, 18.952], [1.095, 8.049, 24.31], [1.092, 9.303, 22.727], [8.021, 0.186, 19.125], [6.344, 5.464, 23.21], [2.978, 5.677, 17.275], [1.097, 6.577, 22.922], [6.343, 4.09, 24.68], [8.091, 9.305, 22.727], [9.844, 5.466, 23.21], [4.597, 2.797, 24.312], [6.411, 2.049, 17.452], [1.032, 3.784, 20.559], [9.971, 1.1, 19.084], [2.84, 7.91, 20.764], [8.094, 6.58, 22.92], [9.878, 5.181, 21.057], [2.773, 2.644, 20.976], [1.098, 4.052, 22.73], [9.827, 7.91, 20.768], [6.278, 10.44, 21.041], [2.816, 6.398, 19.206], [1.067, 8.964, 20.555], [2.79, 1.201, 19.538], [2.846, 1.65, 24.738], [2.844, 4.091, 24.688], [9.885, 10.436, 20.972], [8.063, 3.924, 20.7], [9.84, 1.651, 24.737], [2.847, 6.901, 24.738], [6.3, 5.198, 21.115], [6.46, 2.68, 20.489], [6.383, 6.482, 19.296], [0.964, 5.047, 19.002], [6.344, 9.341, 24.685], [8.095, 1.333, 22.912], [4.595, 6.58, 22.918], [2.814, 10.43, 21.088], [9.842, 0.215, 23.211], [4.574, 3.795, 20.656], [6.343, 6.899, 24.737], [9.845, 6.901, 24.736], [4.601, 9.304, 22.725], [4.592, 4.052, 22.729], [2.844, 0.215, 23.21], [1.154, 10.357, 18.983], [4.771, 5.033, 19.106], [1.094, 1.328, 22.927], [4.58, 8.988, 20.571], [4.596, 8.049, 24.31], [9.627, 2.689, 20.331], [2.845, 9.342, 24.679], [8.095, 2.799, 24.306], [6.147, 1.13, 19.21], [4.369, 2.427, 19.076], [8.095, 4.057, 22.724], [6.349, 1.648, 24.735], [8.094, 8.05, 24.311], [9.843, 4.093, 24.681], [6.347, 0.212, 23.209], [2.829, 5.162, 20.923], [2.901, 2.841, 16.434], [9.771, 6.46, 19.218], [8.092, 9.135, 20.551], [6.578, 6.219, 17.21], [1.095, 2.801, 24.314], [6.333, 7.939, 20.77], [2.846, 5.463, 23.215], [9.84, 9.342, 24.682], [8.098, 7.74, 19.003], [4.561, 7.593, 18.906], [9.398, 5.958, 17.129], [7.7, 1.246, 15.868], [8.094, 7.639, 15.572], [1.281, 5.332, 12.778], [1.348, 4.356, 14.667], [5.213, 3.979, 15.151], [9.583, 1.368, 17.161], [1.316, 4.335, 16.774], [3.147, 2.944, 14.155], [8.042, 5.158, 19.21], [4.726, 3.753, 17.216], [0.758, 10.426, 15.715], [1.21, 2.401, 18.967], [4.568, 1.711, 13.044], [4.504, 7.794, 16.003], [7.282, 8.463, 13.215], [9.36, 8.048, 12.288], [7.671, 5.141, 15.105], [4.485, 10.394, 19.05]]}, "structure_after_r2SCAN": {"cell_angstrom": [10.5, 10.5, 30.0], "elements": "O O O O O O O O O O Si O O Si O Si O Si Si Si O O Si O Si Si O O O O O O O O O Si Si Si Si O O O O Si Si Si Si O O O O O O Si O Si Si Si O Si Si O O O Si O O O O O O O O O Hf O O Hf O O O O Hf Hf O Hf Hf O O O O O O O Hf Hf Hf O O O Hf O O O O Hf O O O O O Hf Hf O O O O Hf O O O Hf Hf O O Hf Hf O O O Hf O Hf O O Hf Hf O Hf O Hf O O O O Gd O Gd O O O Gd Gd O Gd Ba O O Ba O Gd O O", "tags": "1111110101100110011011001100011111101000000011001010110101000101010000002122121222221111211211111221122111122212122222112121221122222111112122111111111111111111111", "positions_angstrom": [[2.149, 8.706, 14.642], [4.944, 6.786, 13.174], [6.193, 9.448, 15.508], [0.526, 0.876, 10.789], [9.582, 6.017, 11.379], [1.455, 3.121, 11.817], [4.453, 9.65, 7.024], [1.393, 1.003, 13.473], [8.537, 1.467, 6.575], [8.932, 9.684, 10.827], [4.558, 5.383, 12.352], [7.376, 3.233, 5.262], [0.946, 4.693, 7.264], [1.485, 0.236, 12.097], [5.582, 0.209, 10.86], [6.876, 3.673, 9.186], [5.668, 2.308, 6.787], [4.43, 0.285, 12.03], [0.685, 2.666, 10.533], [7.638, 4.477, 6.303], [7.533, 4.712, 10.219], [6.993, 2.106, 9.634], [7.037, 1.801, 6.047], [3.736, 7.984, 9.083], [6.266, 3.757, 14.083], [10.014, 10.195, 9.824], [4.227, 7.091, 6.676], [0.634, 2.072, 6.855], [2.06, 8.692, 7.157], [4.705, 9.395, 12.868], [3.228, 4.723, 12.894], [4.36, 5.807, 10.772], [7.075, 2.38, 14.046], [9.818, 3.54, 10.368], [8.674, 9.653, 14.589], [10.15, 5.696, 7.288], [1.488, 8.074, 13.337], [1.544, 3.213, 7.593], [5.978, 0.838, 9.434], [6.539, 0.26, 5.67], [0.088, 8.867, 8.99], [5.784, 6.479, 8.653], [7.687, 3.846, 7.801], [4.573, 2.698, 7.913], [5.567, 8.113, 12.482], [4.856, 7.039, 9.853], [0.469, 8.68, 7.408], [9.09, 5.178, 6.162], [5.776, 7.915, 10.888], [5.279, 3.87, 8.828], [0.766, 9.279, 12.333], [10.352, 9.984, 6.632], [0.098, 7.258, 13.668], [7.405, 8.685, 14.803], [9.738, 0.863, 8.762], [7.488, 5.806, 16.13], [5.798, 6.813, 7.045], [9.129, 5.03, 10.196], [4.536, 1.378, 8.869], [9.944, 0.983, 7.162], [3.575, 8.362, 7.494], [2.296, 7.123, 12.37], [6.461, 5.6, 6.216], [5.856, 4.428, 12.627], [6.073, 9.755, 6.887], [2.918, 0.061, 11.388], [9.519, 5.755, 8.781], [6.605, 8.215, 6.735], [3.15, 3.108, 7.252], [6.627, 10.364, 8.303], [1.504, 2.949, 9.181], [10.481, 7.232, 6.89], [3.93, 0.98, 22.586], [0.443, 7.25, 18.672], [0.428, 7.701, 23.976], [0.425, 8.955, 22.392], [7.397, -0.129, 18.82], [5.676, 5.116, 22.875], [2.383, 5.412, 17.014], [0.43, 6.229, 22.588], [5.676, 3.742, 24.345], [7.424, 8.957, 22.393], [9.177, 5.118, 22.875], [3.929, 2.449, 23.977], [5.813, 1.72, 17.182], [0.403, 3.459, 20.269], [9.343, 0.797, 18.841], [2.206, 7.595, 20.436], [7.427, 6.232, 22.585], [9.227, 4.848, 20.753], [2.14, 2.316, 20.687], [0.43, 3.703, 22.396], [9.186, 7.596, 20.475], [5.621, 10.111, 20.711], [2.184, 6.088, 18.922], [0.43, 8.646, 20.236], [2.158, 0.897, 19.249], [2.179, 1.302, 24.403], [2.177, 3.742, 24.354], [9.242, 10.103, 20.664], [7.414, 3.582, 20.395], [9.172, 1.303, 24.403], [2.179, 6.553, 24.403], [5.659, 4.861, 20.807], [5.825, 2.358, 20.163], [5.763, 6.148, 19.029], [0.379, 4.762, 18.77], [5.677, 8.993, 24.351], [7.428, 0.985, 22.577], [3.927, 6.231, 22.584], [2.158, 10.095, 20.767], [9.175, -0.133, 22.876], [3.93, 3.471, 20.35], [5.676, 6.55, 24.402], [9.177, 6.553, 24.401], [3.933, 8.956, 22.39], [3.924, 3.704, 22.394], [2.177, -0.133, 22.875], [0.52, 10.056, 18.675], [4.134, 4.741, 18.841], [0.426, 0.98, 22.592], [3.944, 8.664, 20.247], [3.929, 7.701, 23.975], [8.994, 2.374, 20.051], [2.178, 8.994, 24.344], [7.427, 2.451, 23.972], [5.508, 0.804, 18.916], [3.744, 2.099, 18.8], [7.427, 3.709, 22.39], [5.682, 1.3, 24.4], [7.426, 7.701, 23.976], [9.176, 3.744, 24.347], [5.68, -0.136, 22.875], [2.198, 4.83, 20.633], [2.337, 2.531, 16.177], [9.16, 6.12, 18.979], [7.452, 8.798, 20.23], [6.037, 5.84, 16.946], [0.427, 2.452, 23.98], [5.7, 7.62, 20.468], [2.178, 5.114, 22.88], [9.172, 8.994, 24.348], [7.474, 7.401, 18.717], [3.962, 7.28, 18.617], [8.881, 5.523, 16.953], [7.247, 1.005, 15.649], [7.73, 7.282, 15.476], [1.023, 5.294, 12.634], [0.925, 4.196, 14.427], [4.854, 3.634, 14.908], [9.055, 1.18, 16.938], [0.703, 4.066, 16.505], [2.785, 2.78, 13.887], [7.407, 4.834, 18.937], [4.178, 3.466, 16.95], [0.517, 10.411, 15.654], [0.583, 2.089, 18.703], [4.389, 1.549, 12.955], [4.098, 7.537, 15.837], [7.053, 8.268, 13.178], [9.141, 8.077, 12.268], [7.267, 4.805, 14.879], [3.839, 10.078, 18.738]]}, "run_times": ["melt and quench of 2 cells with the learned potential PET-MAD, 64 runs (163 atoms): 2,073 to 5,103 s each on 4 vCPUs (AMD EPYC, Intel Xeon).", "r²SCAN relaxation in VASP, 128 runs (163 atoms): 1,079 to 4,768 s each on 16 vCPUs (AMD EPYC, Intel Xeon).", "HSE06 single point in VASP, 4 runs (163 atoms): 1,829 to 2,457 s each on 16 vCPUs (AMD EPYC, Intel Xeon)."]}